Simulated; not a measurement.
{"formula": "La3Au2Zn", "space_group": "P4/mmm", "property": "optical response and colour of a metal", "method": {"name": "r²SCAN", "program": "dft", "known_error": "In our tests on 21 metals, its reflectance near 633 nm missed the measured one by 4 percentage points in the median, but by 19 to 28 in copper, TiN and AuAl₂, and in an earlier test by 38 in VN."}, "notes": ["The spectrum is that of independent particles, without local fields or spin–orbit coupling. The free electrons' damping isn't calculated, but taken as 0.1 eV. The transitions between bands are smeared by 0.1 eV, and their lifetimes, which would smooth peaks and dips, are left out.", "A reflectance is a flat surface's at normal incidence, and the colour is that of its mirror reflection in daylight. They and ε are means over polarisations. The film is free-standing and has that mean ε, and the sunlight is AM1.5G. The sphere is far smaller than the wavelength, and a value for a range is a mean over photon energy. The dip is the lowest clear local minimum from 390 to 750 nm, and its place is only rough.", "r²SCAN puts the filled d bands of Au too high, so any transitions from them begin too low, in a true metal by some tenths of an eV. r²SCAN misplaces the f levels of La, so the transitions from or to them are unreliable.", "The lowest plasmon is taken as the first energy at which ε₁ rises through zero with an ε₂ under 2, or under 5 if that zero is sharp. The strongest peak of energy loss can lie far higher. Over 8 eV ε₁ often grazes zero, so the plasmon can be many eV wide, and another zero could have counted. Its energy hasn't been tested against measurement."], "structure": {"cell": {"a": 3.775, "c": 11.223}, "sites": [["La", "1a", 0, 0, 0], ["La", "2g", 0, 0, 0.3357], ["Au", "2h", 0.5, 0.5, 0.1706], ["Zn", "1d", 0.5, 0.5, 0.5]], "relaxed_in": "r²SCAN", "starting_structure": "a calculated one from the Alexandria database"}, "values": {"unscreened_plasma_energy_of_free_electrons_eV": 4.41, "least_unscreened_plasma_energy_over_polarisations_eV": 3.82, "polarisation_of_plasmon_and_onset": "across c", "lowest_plasmon_eV": 11.79, "interband_onset_eV": null, "reflectance_percent": {"450 nm": 54, "550 nm": 65, "633 nm": 60, "650 nm": 60}, "permittivity_at_633_nm": {"ε1": -6.3, "ε2": 18}, "dip_in_reflectance": {"wavelength_nm": 720, "reflectance_percent": 59}, "interband_ε2": {"0.5 eV": 70, "0.75 eV": 48, "1 eV": 30, "1.25 eV": 25, "1.5 eV": 20, "2 eV": 18, "3 eV": 5.5, "5 eV": 9.3}, "plasmonic_quality_−ε1/ε2_at_633_nm": 0.34, "colour_CIELAB": {"L*": 84, "a*": -7, "b*": 8, "C*": 10}, "sunlight_absorbed_by_an_opaque_piece_percent": 37, "daylight_through_a_10_nm_film_percent": 28, "width_of_hyperbolic_range_eV": 0.0, "absorption_of_a_small_sphere_in_water_um2_per_um3": {"400 to 700 nm": 28, "700 to 1350 nm": 5.9}, "mean_interband_ε2_from_800_to_2500_nm": 36}, "ground_state": {"method": "r²SCAN", "program": "dft", "energy_above_hull_meV_per_atom": 38, "magnetic_order": "none"}, "notes_on_the_results": {"notes": ["The free electrons' plasma energy is 4.41 eV (4.7 across c and 3.8 along c). The plasmon is given for light polarised across c, where the crystal conducts best. That polarisation's ε₁ first rises through zero at 3.50 eV, but with an ε₂ of 5.3 that is too damped to count as a plasmon. The lowest zero that is sharp, or has little loss, is the plasmon at 11.79 eV.", "Up to 8 eV, the mean ε₂ of the transitions between bands has a local peak of 11 at 4.9 eV. For light polarised across c, the ε₂ of the transitions between bands is already over 1 at 0.3 eV, the lowest energy that is looked at, so no onset is given. A clear window, in which it stays under 1 just above the plasmon, is looked for only where the plasmon lies under 5 eV.", "Between 0.5 and 5 eV, a small sphere of it in water absorbs with its most prominent peak at 3.08 eV, where its cross-section for each volume is 61 μm² per μm³ and ε is −2.4 + 5.0i. The sphere's plasmon needs ε₁ near −3.5 and a small ε₂.", "From 3.40 eV to 3.49 eV, ε₁ is negative for one polarisation and positive for another. But to count as hyperbolic it has to be larger in size than ε₂ in both, and no such range is 0.05 eV wide. Within that stretch it comes nearest at 3.45 eV, where ε is −0.12 + 5.5i across c and 0.12 + 5.2i along c."]}, "run_times": {"this_property": ["r²SCAN single point with independent-particle optics (6 atoms, 384 k-points, 192-point k-mesh for the optics, 126 bands, k·p interpolation between the k-points): 64 s on 4 vCPUs (AMD EPYC)."]}}